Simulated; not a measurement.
{"formula": "Ba2TiSnO6", "space_group": "Fm-3m", "property": "point defect", "of": {"defect": "K on Ba's site"}, "method": {"name": "HSE06 supercell at one k-point, with the atoms held where r²SCAN left them after a search in PBEsol, and corrected for its size", "program": "VASP 6.6.1, with our DFT code for the band gap and the permittivities, and pydefect 0.10.1 for the correction", "known_error": "Only two deep acceptors' levels were checked, which were 0.06 and 0.13 eV deeper than measured; it binds localised holes less deeply than our study in r²SCAN, by up to 2 eV in the widest gaps."}, "notes": ["Charges from +1 to −1 were calculated, in a supercell of 60 atoms whose images lie 9.9 Å apart. There, at one mean-value k-point, away from Γ, VASP relaxed nine defect structures with PBEsol, and then, with r²SCAN, the best at each charge that the defect held. A relaxation stops, often at its first step in the second functional, once it is predicted to gain under 4 meV more in the first or 8 meV in the second, and that gain is counted. One that runs out of steps may have up to 50 meV left. The size correction (after Kumagai and Oba) uses a static permittivity of 30.", "VASP then ran HSE06 on three of the defect's structures and on the perfect cell, with the atoms held. Those are the states that were stable in r²SCAN or might become so, and the hybrid hasn't tested any other charge. The valence-band top is the perfect cell's highest level, moved by r²SCAN's step from its k-point to the true top, and the gap of 4.5 eV is HSE06's by our DFT code. These values leave out spin–orbit coupling, which hardly changes the ground state's gap.", "This K has no valence electron left to give once the defect's charge is −1, so at +1 the further holes are on the host's atoms. Only the nearest neighbours are listed, so longer bonds may be left out.", "In such a compound of Ti, HSE06's gap may be too wide as well as too narrow, and the levels' depths err with it.", "The remaining notes are on the crystal's structure and ground state.", "In a wide-gap oxide of Ti, V, Nb, Ta, Mo or W, the gap in r²SCAN is typically 0 to 15% below the measured edge of absorption, by our tests."], "caution": "Some of these results are doubtful; see the notes after them.", "values": {"host_band_gap_eV": 4.48, "stable_charges": null, "transition_levels": [{"charges": "+1/-1", "above_valence_band_eV": null, "below_conduction_band_eV": null}]}, "structure": {"cell": {"a": 8.124}, "sites": [["Ba", "8c", 0.25, 0.25, 0.25], ["Ti", "4a", 0, 0, 0], ["Sn", "4b", 0.5, 0.5, 0.5], ["O", "24e", 0.2441, 0, 0]], "relaxed_in": "r²SCAN", "starting_structure": "a calculated one from the Alexandria database"}, "ground_state": {"method": "r²SCAN", "program": "our DFT code", "energy_above_hull_meV_per_atom": 0, "magnetic_order": "none"}, "notes_on_the_results": {"notes": ["As the Fermi level rises through the gap, the defect's charge seems to go from +1 to −1. (+1/−1) isn't settled: at a charge of 0, the study in r²SCAN, with self-interaction taken out, traps its hole, and the hybrid binds it less than that study does, and by under 0.6 eV if at all, on a structure from that study. Whatever that state's energy, the charges +1 and −1 cross 0.34 eV above the valence-band top and 4.14 eV below the conduction-band bottom, so the acceptor level is at least that deep. The charge of +1 may not be stable at all, since the state at a charge of 0 may lie lower.", "Counting from the valence-band top, the study from r²SCAN's energies, in the same gap, has (0/−1) at 0.46 eV. That study's energy at a charge of 0 isn't plain r²SCAN's, whose self-interaction tends to spread a carrier. The trapped hole's energy is taken from its orbital, as calculated in the same structure without that carrier.", "At a charge of −1, it has 12 O at 2.91 Å, 4 Ti at 3.49 Å and 4 Sn at 3.49 Å, where Ba had 12 O at 2.87 Å, 4 Ti at 3.52 Å and 4 Sn at 3.52 Å. At a charge of +1, it has 12 O at 2.59 to 3.15 Å, where Ba had 12 O at 2.87 Å, and one O atom has moved 0.8 Å off its site, and two O have formed a bond of 1.54 Å.", "At a charge of +1, HSE06 leaves a force of 1.0 eV/Å, net of any in the perfect cell, on an atom, so that state might gain up to some tenths of an eV by relaxing. With self-interaction taken out, the study in r²SCAN traps a hole 0.46 eV from the valence-band top, at a charge of 0. Methods can differ by half an eV or more on such a carrier, even on one structure.", "These further numbers aren't settled. A state at a charge of 0 isn't counted, since a carrier is bound less than in r²SCAN with its self-interaction taken out. If it is counted, then by HSE06's own states, at +1, 0 and −1, the metastable (0/−1) lies 0.29 eV above the valence-band top.", "No starting structure put a second hole into the first one's distortion, so a state with two may lie lower than any here, which would deepen its level or add one."]}, "run_times": {"this_property": ["Our DFT code, HSE06 single point (10 atoms, 4×4×4 k-mesh): 8 s on 16 vCPUs (AMD EPYC).", "Our DFT code, r²SCAN single point with band energies (10 atoms, 5×5×5 k-mesh, bands at 4 k-points): 8 s on 4 vCPUs (Intel Xeon).", "Our DFT code, r²SCAN DFPT Γ-point phonons, permittivity and Born charges with their ground state (10 atoms, 4×4×4 k-mesh, further k-points of its own for the field's response): 24 s on 4 vCPUs (AMD EPYC).", "pydefect, finite-size charge corrections, 16 runs: 1 to 3 s each on 4 vCPUs (AMD EPYC), summing to 28 s.", "Its runs, timed or not, include those on the perfect crystal, and the semilocal search for the defect's structures."]}}